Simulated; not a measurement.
{"formula": "Ag2Al2Te3S", "space_group": "C2", "property": "large polarons", "method": {"name": "r²SCAN+rVV10, by Fröhlich's model and Feynman's solution of it, from the band masses, the Born charges and the vibrations at Γ, with the response to a field in r²SCAN", "program": "dft", "known_error": "In our tests on six simple semiconductors and halides, the electrons' coupling lay within 20% of the value that follows from measurements in five (listed by Devreese, arXiv:cond-mat/0004497) and was half of it in CuCl (whose measured phonon we took from memory), and holes, edges of d or f bands and compounds of Pb, Bi or Po weren't tested."}, "notes": ["Spin–orbit coupling is left out. Where an edge is made of the levels of Te, other than s levels, it can change that carrier's mass severalfold, and the other values change with the mass.", "Masses are in electron masses, at the polar phonons' energy from each band edge, and α is the Fröhlich coupling. The model leaves out short-range forces, which can trap a carrier whatever its α.", "Here k is in the reciprocal vectors of the cell that is given.", "The remaining notes are on the crystal's structure and ground state.", "r²SCAN+rVV10 puts Cu's and Ag's filled d levels too high, so such a compound's gap is typically 0.6 to 1.1 eV too narrow, and can close."], "values": {"electron_frohlich_coupling": 0.304, "electron_polaron_binding_meV": 9.6, "electron_polaron_mass_m_e": 0.19, "hole_frohlich_coupling": 0.501, "hole_polaron_binding_meV": 16, "hole_polaron_mass_m_e": 0.43, "mean_longitudinal_polar_phonon_meV": 31}, "structure": {"cell": {"a": 12.931, "b": 6.252, "c": 6.12, "beta": 116.75}, "sites": [["Ag", "4c", 0.1121, 0, 0.8313], ["Al", "4c", 0.1183, 0.4647, 0.3849], ["Te", "2a", 0, 0.7032, 0], ["Te", "4c", 0.2476, 0.2207, 0.2635], ["S", "2b", 0, 0.2751, 0.5]], "relaxed_in": "r²SCAN+rVV10", "starting_structure": "a calculated one, made by putting other elements into a structure from the Materials Project or the Crystallography Open Database and relaxing it with the learned potential PET-OMat"}, "ground_state": {"method": "r²SCAN+rVV10", "program": "dft", "energy_above_hull_meV_per_atom": 37, "magnetic_order": "none"}, "notes_on_the_results": {"notes": ["ε∞ is 7.10 and ε₀ is 9.24, and 1/ε∞ − 1/ε₀, as a mean over directions, is 0.0326. The longitudinal polar modes that screen most lie between 11 and 53 meV. One mean stands for them only roughly.", "Electrons, at Γ: the conductivity mass is 0.18, and α uses ⟨√m⟩² = 0.18. Summed over the polar modes, α is 0.30, and with a mean phonon of 31 meV the length √(ħ/2mω) is 25.9 Å. The polaron is bound by 9.6 meV, and its mass is 0.19.", "Holes, at Γ: the conductivity mass is 0.38, and α uses ⟨√m⟩² = 0.49. Summed over the polar modes, α is 0.50, and with a mean phonon of 31 meV the length √(ħ/2mω) is 15.8 Å. The polaron is bound by 15.7 meV, and its mass is 0.43. With the band's anisotropy, the coupling is taken to add to the polaron's mass as α = 0.66 would in a round band. By direction and band, the masses run from about 0.17 to 1.8 or more, so one mass stands for them only roughly. Another valley at a point near k = (0, 0.63, 0), 0.13 eV further from the gap, is left out."]}, "run_times": {"this_property": ["r²SCAN+rVV10 finite-difference Γ-point phonons with their ground state (8 atoms, 72 k-points): 88 s on 16 vCPUs (AMD EPYC).", "r²SCAN DFPT permittivity and Born charges with their ground state (8 atoms, 72 k-points, further k-points of its own for the field's response): 35 s on 16 vCPUs (AMD EPYC).", "r²SCAN+rVV10 single point with band energies (8 atoms, 48 k-points, bands at 105 k-points): 10 s on 16 vCPUs (AMD EPYC).", "r²SCAN+rVV10 single point with band energies, 4 runs (8 atoms, 48 k-points): from 13 s (bands at 15 k-points) to 19 s (bands at 45 k-points) on 4 vCPUs (AMD EPYC), summing to 66 s.", "Together these used 40 vCPU-minutes."]}}